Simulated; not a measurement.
{"material": "amorphous Si₇₉B₂₁ oxide", "family": "silicate glasses and oxynitrides", "design": {"base": "Si", "second": "B", "second_percent": 21, "third": null, "third_percent": 0, "fourth": null, "fourth_percent": 0, "nitrogen": 0}, "nominal_atomic_percent": {"B": 7.25, "O": 65.46, "Si": 27.29}, "method": "One cell of this glass, which learned potentials quenched from the melt and DFT then relaxed. One cell's values scatter about the glass's. Springs kept the hot anions from pairing. So fast a quench leaves more disorder than a real glass has, and the composition may really crystallise or unmix. VASP then calculated the cells in r²SCAN+rVV10 at one k-point, without spin. A cell counts as relaxed if no force is over 0.15 eV/Å. A learned potential proposes how the ions follow a strain or a field, and directions in which it slides are pinned. That can leave one cell's modulus a fifth too high. The moduli are Voigt's averages, an upper bound. Neighbours are counted within 1.32 times the cation's usual distance to its three nearest anions, and their means are over the cations. The mean bond length averages each kind of bond's median. The formation energy is from the elements' crystals and molecules, whose runs had their own cutoff and k-meshes, with no correction. The electrons' responses are plain r²SCAN's. The spectrum is of independent electrons on a finer mesh, with the empty bands raised by HSE06's shift. Tauc's line is fitted where α is 30,000 to 200,000 per cm, and no gap is given where it ends well below the cells' lowest transitions. The index is at 633 nm, from ε∞ in a finite field, with that spectrum's dispersion.", "check_against_measurements": {"summary": "Against measurements on dense films and bulk glasses of oxides and oxynitrides, this method's mean error, and its root-mean-square error in a change, were: density 1% low and 5% (45 cases); Young's modulus 18% low and 21% (29 cases); index 1% high and 3% (34 cases); dielectric constant κ 3% low and 37% (76 cases); Tauc gap 13% low and 23% (31 cases, and 1 with no value). Over amorphous materials of all sorts, they were 1% high and 2% for 50 bond lengths, and 1% high and 13% for 53 coordination numbers. No formation energy or thermal conductivity was compared.", "properties": {"density": {"bar": "met", "least_change_taken_as_resolved": "12%"}, "Young's modulus": {"bar": "missed, with an error in a change of 21% (23% among films), against a bar of 11% and 64% for predicting no change", "least_change_taken_as_resolved": "26%"}, "refractive index": {"bar": "missed, with an error in a change of 4.1% among films, against a bar of 3.5% and 19% for predicting no change", "least_change_taken_as_resolved": "7%"}, "dielectric constant κ": {"bar": "missed, with an error in a change of 37% (45% among films), against a bar of 15% and 90% for predicting no change", "least_change_taken_as_resolved": "45%"}, "Tauc gap": {"bar": "missed, with an error in a change of 23%, against a bar of 9% and 39% for predicting no change", "least_change_taken_as_resolved": "26%"}, "mean bond length": {"bar": "missed, with an error in a change of 2.7% among films, against a bar of 2% and 22% for predicting no change", "least_change_taken_as_resolved": "4%"}, "mean coordination number": {"bar": "missed, with an error in a change of 13% (15% among films), against a bar of 10% and 69% for predicting no change", "least_change_taken_as_resolved": "17%"}}}, "caution": "Some of these results are doubtful; see the notes after them.", "atoms_in_the_cell": {"B": 8, "O": 66, "Si": 27}, "density_g_per_cm3": 2.05, "youngs_modulus_gpa": 44.065, "mean_coordination": 3.743, "mean_bond_length_angstrom": 1.573, "formation_energy_ev_per_atom": -2.866, "static_dielectric_constant": 3.517, "refractive_index": 1.443, "tauc_gap_ev": 8.413, "bulk_modulus_gpa": 25.775, "shear_modulus_gpa": 18.133, "electronic_dielectric_constant": 2.06, "hse06_gap_between_levels_at_gamma_ev": 7.275, "failures": [], "structure_from_the_learned_potential": {"cubic_cell_side_angstrom": 11.551, "positions_angstrom": {"B": [[0.439, 0.216, 0.52], [10.997, 9.728, 4.864], [1.902, 9.736, 4.693], [4.177, 3.011, 0.341], [2.354, 3.654, 1.803], [10.811, 5.895, 11.232], [10.03, 2.934, 4.437], [0.413, 8.19, 7.964]], "O": [[9.693, 0.574, 7.309], [6.07, 5.028, 10.612], [0.724, 6.043, 2.946], [5.097, 5.215, 8.193], [0.384, 5.707, 6.423], [7.757, 5.166, 8.664], [2.692, 5.639, 9.482], [4.866, 0.684, 8.944], [6.219, 2.989, 8.888], [9.769, 6.732, 3.312], [4.213, 7.596, 8.831], [5.115, 8.164, 5.012], [11.449, 8.162, 1.762], [2.022, 10.488, 5.817], [10.318, 5.987, 0.943], [0.043, 8.923, 7.063], [4.209, 9.893, 10.062], [1.832, 3.625, 7.146], [4.051, 10.387, 7.415], [3.022, 9.42, 3.953], [1.07, 0.604, 10.923], [8.397, 0.271, 9.557], [4.228, 2.629, 10.585], [0.077, 1.071, 1.511], [7.649, 7.68, 4.514], [9.949, 8.864, 4.877], [6.367, 10.054, 8.633], [10.315, 2.783, 3.118], [6.167, 5.975, 1.469], [7.86, 3.979, 0.723], [2.974, 2.815, 0.945], [2.957, 6.031, 6.933], [10.275, 4.118, 5.071], [4.867, 8.172, 2.4], [0.182, 10.44, 0.673], [0.257, 1.715, 6.093], [10.012, 5.723, 10.133], [0.781, 7.409, 8.924], [8.782, 1.483, 0.313], [3.125, 6.86, 3.839], [0.659, 9.33, 4.313], [6.403, 1.299, 10.932], [7.505, 10.686, 0.249], [5.12, 7.785, 11.372], [9.494, 6.453, 5.931], [0.73, 1.711, 8.643], [2.541, 7.903, 10.82], [9.08, 3.333, 9.986], [7.006, 9.937, 5.957], [8.839, 9.739, 8.034], [5.241, 3.54, 1.021], [10.513, 3.325, 0.619], [9.364, 9.904, 2.07], [2.126, 4.696, 4.769], [0.631, 6.028, 11.105], [1.775, 10.873, 8.538], [7.246, 8.326, 1.294], [2.688, 1.16, 6.951], [10.871, 11.013, 9.352], [9.566, 8.927, 11.487], [1.09, 3.387, 2.211], [10.05, 4.519, 7.734], [6.933, 7.886, 7.108], [10.777, 11.045, 5.141], [9.481, 1.868, 5.088], [2.951, 4.789, 2.265]], "Si": [[9.253, 7.443, 4.664], [6.3, 4.605, 9.071], [5.436, 1.905, 9.798], [2.629, 11.1, 7.152], [7.342, 9.44, 7.505], [8.301, 9.444, 0.882], [9.245, 4.701, 9.12], [4.04, 8.305, 10.3], [4.039, 8.175, 3.793], [10.431, 0.851, 5.908], [9.47, 11.146, 8.561], [1.841, 5.013, 6.322], [11.284, 2.611, 1.857], [10.981, 6.696, 2.259], [0.736, 0.26, 9.374], [10.405, 5.173, 6.288], [2.198, 5.622, 3.443], [1.671, 6.728, 10.12], [6.616, 8.373, 5.543], [9.027, 3.064, 0.04], [10.635, 9.384, 1.135], [5.828, 7.553, 1.261], [4.879, 10.634, 8.78], [7.798, 0.513, 11.024], [1.377, 2.088, 7.198], [3.774, 6.108, 8.331], [6.371, 4.627, 0.596]]}}, "structure_relaxed_by_dft": {"cubic_cell_side_angstrom": 11.548, "positions_angstrom": {"B": [[0.445, 0.219, 0.533], [10.981, 9.738, 4.838], [1.894, 9.731, 4.686], [4.176, 3.019, 0.324], [2.352, 3.666, 1.789], [10.804, 5.886, 11.243], [10.021, 2.948, 4.431], [0.398, 8.194, 7.981]], "O": [[9.687, 0.533, 7.284], [6.067, 5.026, 10.596], [0.717, 6.037, 2.977], [5.098, 5.21, 8.177], [0.393, 5.72, 6.396], [7.763, 5.17, 8.653], [2.696, 5.626, 9.482], [4.869, 0.679, 8.93], [6.23, 2.987, 8.872], [9.765, 6.749, 3.325], [4.213, 7.592, 8.836], [5.105, 8.168, 5.018], [11.456, 8.15, 1.764], [2.004, 10.464, 5.825], [10.323, 5.97, 0.964], [0.015, 8.939, 7.095], [4.187, 9.894, 10.063], [1.816, 3.627, 7.143], [4.047, 10.371, 7.409], [3.021, 9.423, 3.948], [1.074, 0.6, 10.926], [8.394, 0.27, 9.542], [4.237, 2.638, 10.562], [0.084, 1.081, 1.519], [7.638, 7.684, 4.521], [9.935, 8.875, 4.9], [6.355, 10.035, 8.646], [10.311, 2.807, 3.11], [6.175, 5.974, 1.459], [7.864, 3.975, 0.699], [2.963, 2.834, 0.919], [2.955, 6.032, 6.934], [10.272, 4.122, 5.079], [4.866, 8.16, 2.404], [0.185, 10.44, 0.695], [0.244, 1.712, 6.093], [9.991, 5.726, 10.15], [0.793, 7.409, 8.928], [8.789, 1.481, 0.3], [3.115, 6.866, 3.853], [0.649, 9.324, 4.301], [6.405, 1.297, 10.917], [7.523, 10.684, 0.248], [5.137, 7.794, 11.37], [9.485, 6.459, 5.941], [0.73, 1.711, 8.64], [2.547, 7.88, 10.833], [9.091, 3.327, 9.966], [7.005, 9.93, 5.978], [8.832, 9.71, 8.059], [5.241, 3.54, 1.01], [10.525, 3.322, 0.601], [9.372, 9.896, 2.087], [2.148, 4.682, 4.767], [0.627, 6.012, 11.101], [1.779, 10.875, 8.539], [7.251, 8.33, 1.31], [2.678, 1.155, 6.932], [10.869, 11.015, 9.353], [9.574, 8.924, 11.49], [1.091, 3.398, 2.217], [10.071, 4.537, 7.737], [6.92, 7.867, 7.118], [10.773, 11.062, 5.091], [9.469, 1.872, 5.076], [2.946, 4.808, 2.251]], "Si": [[9.242, 7.452, 4.676], [6.306, 4.604, 9.055], [5.442, 1.905, 9.78], [2.626, 11.091, 7.144], [7.334, 9.419, 7.526], [8.309, 9.444, 0.894], [9.25, 4.707, 9.116], [4.042, 8.302, 10.308], [4.035, 8.175, 3.794], [10.417, 0.85, 5.888], [9.468, 11.127, 8.556], [1.846, 5.012, 6.314], [11.285, 2.623, 1.855], [10.98, 6.691, 2.275], [0.739, 0.262, 9.378], [10.408, 5.185, 6.285], [2.201, 5.622, 3.448], [1.672, 6.712, 10.124], [6.605, 8.37, 5.554], [9.036, 3.062, 0.024], [10.643, 9.377, 1.147], [5.837, 7.551, 1.264], [4.868, 10.626, 8.779], [7.8, 0.512, 11.013], [1.37, 2.085, 7.191], [3.776, 6.103, 8.33], [6.373, 4.624, 0.584]]}}, "notes_on_the_results": {"known_limit": "Over the 6 cells of amorphous Si₇₉B₂₁ oxide, 3 of the 44 B atoms have only two neighbours. The learned potential's fast quench often leaves such atoms, so boron's coordination here, and the properties that depend on it, needn't be a real glass's."}, "run_times": ["melt and quench on the learned potential PET-MAD-S 1.6 (with VASP's single points, to correct its pressure), 6 runs (96 to 104 atoms): 4,156 to 9,091 s each on 4 vCPUs (AMD EPYC, Intel Xeon).", "r²SCAN+rVV10 relaxation in VASP, 6 runs (96 to 104 atoms): 273 to 1,172 s each on 16 vCPUs (AMD EPYC, Intel Xeon).", "r²SCAN response to a field in VASP, 4 runs (96 to 101 atoms): 721 to 2,018 s each on 16 vCPUs (AMD EPYC, Intel Xeon).", "r²SCAN response to a field in VASP (again, by damped steps, as the Born charges had missed their sum rule), 3 runs (96 to 101 atoms): 879 to 1,903 s each on 16 vCPUs (AMD EPYC, Intel Xeon).", "r²SCAN+rVV10 force constants in VASP, 4 runs (96 to 101 atoms): 388 to 584 s each on 16 vCPUs (AMD EPYC, Intel Xeon).", "r²SCAN+rVV10 elastic constants in VASP, 6 runs (96 to 104 atoms): 499 to 1,132 s each on 16 vCPUs (AMD EPYC, Intel Xeon).", "HSE06 levels in VASP, 4 runs (96 to 101 atoms): 123 to 170 s each on 16 vCPUs (AMD EPYC, Intel Xeon).", "r²SCAN optical spectrum in VASP, 4 runs (96 to 101 atoms): 398 to 609 s each on 16 vCPUs (AMD EPYC)."]}